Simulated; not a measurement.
{"series": "Guests making the same hops into vacancies of amorphous Ni₅₀Ta₅₀, in which only the guest changes", "guest": "Sb", "host": "amorphous Ni₅₀Ta₅₀", "what": "One Sb atom on a site of Ni or Ta, hopping into a vacancy of that site's element beside it. A real glass needn't diffuse by vacancies, which can close up, above all when it's warm.", "method": "Plane-wave PAW DFT in our DFT code, in neutral cells at the host's own lattice, with a Gaussian smearing of 0.1 eV and no vibrational terms. r²SCAN relaxed the atoms to about 0.025 eV/Å, and ran climbing-image elastic bands to 0.06, at the one k-point (¼, ¼, ¼) and without the program's default test that a top has only one unstable direction. Its energies are single points with a search for lower electronic states, on a shifted 2×2×2 mesh, with a smooth cutoff centred on 510 eV, and are extrapolated to no smearing. PBEsol and RPBE have the same structures, scaled to the host's volume in that functional, with no relaxation or search of their own, so a very low barrier can come out negative. They start from r²SCAN's state, or for a foreign guest from V to Ni afresh, with a moment on it.", "search": "The learned potential PET-MAD-S 1.6 tried 96 random vacancies, each with up to three of its nearest like atoms. 76 stayed open at both ends of a hop with a barrier, and each took its easiest such hop. r²SCAN ran 12 of them for the host's own atom, and these are among those that it confirmed. So they aren't a fair sample of all its sites, and probably favour that atom over a guest. A guest starts from that atom's band. The potential also relaxed three bowed paths for it, and r²SCAN ran the lowest that went another way, if that was about as low. Other neighbours' hops, and the vacancy's way back round the guest, weren't tried.", "definitions": "The substitution energy is that of exchanging a host atom for the guest, with both elements as reservoirs. It and the binding count from any lower state to which the host relaxed once its atom was put back (host_settled_by_eV). A vacancy's formation energy is against its own element too. The binding is positive where the guest makes the vacancy cheaper to form. The barrier is the path's top over its start. The activation over the host's own atom is the guest's barrier, less that atom's on the same hop and less the binding. An element's reference is its crystal, relaxed in each functional: rhombohedral Sb; face-centred cubic Ni (μB an atom: 0.7 in r²SCAN, 0.6 in PBEsol, 0.7 in RPBE); body-centred cubic Ta. A rate is (kT/h) exp(−barrier/kT), with that prefactor assumed, for a guest that is already at the start. It ignores the hop back, and so is no rate of diffusion. Neighbours lie within 0.45 Å of the sum of the two covalent radii. Charges and volumes are Bader's, and are null where the program warned of unstable basins at or beside the guest, and for Be, whose charges proved erratic. Moments are Hirshfeld's, and in a host that is otherwise no magnet a small one on the cell alone may be an artefact. atoms_near lists those within 3.6 Å of the guest, by their x, y and z from it in Å. band is at the one k-point, and gives each image's distance of the guest from its start in Å, and its energy in eV. Of the other bands, an unfinished one was usually stopped as too high, so its top is no saddle, and one to no well ends under 0.05 eV below its top. band's_warnings are the program's own codes. estimated_change_at_a_relaxed_volume_eV comes from the pressures and the bulk modulus, and isn't included in any value.", "lab_check": "This missed its check. In 14 cases in glasses of metals alone, changes between guests in the main method's mean activation over the host's own atom were set against those in measured activation energies of diffusion (Hahn et al., 1987; Dörner and Mehrer, 1991; Sharma et al., 1994; Faupel et al., 2003). They were off by a mean of 0.28 eV, or 99% of their measured size, and 3 of the 6 over 0.3 eV had the right sign. No barrier, binding, substitution energy or vacancy's energy was checked by itself.", "known_errors": "Sites differ, and one guest's barriers in one host scatter by a median 60% of their mean. A missed path leaves a barrier too high. Twice as many bowed paths from another seed moved 48 barriers by a mean of 0.000 eV (0.0% of their mean size). Going from the one k-point to the mesh moved 1309 barriers of voids and vacancies by a mean of 0.05 eV (5% of their mean size), and a 3×3×3 mesh then moved 16 voids' barriers by a mean of 0.02 eV (1% of their mean size). VASP's r²SCAN, on the same structures, differed from 23 barriers by a mean of 0.005 eV (0.5% of their mean size). The test of a top's order left 13 voids' barriers unchanged, 12 of them in metallic glasses. Three more, in trial cells of nitrides, gave no comparison, as the repeat found a lower start. No larger cell was tried.", "the_host": {"cells": "3 periodic cells with no surface, chosen from four or five for a low energy and no strong Bragg peak, though so small a cell can be partly ordered or demixed. Learned potentials quenched them from the melt (NEP89, under 1 GPa, at about 2 and 8 K/ps). The learned PET-MAD-S 1.6 annealed each briefly and kept whichever of 450 or more local disturbances, swaps of unlike atoms among them, lowered it, and r²SCAN relaxed it to about zero stress. Such a glass can still settle further, and a deposited film can be more porous, less pure or crystalline.", "atoms_in_a_cell": {"Ni": 50, "Ta": 50}, "in_r²SCAN_without_spin": {"density_g_cm3": 13.91, "one_cell's_rough_bulk_modulus_GPa": 230, "states_at_the_Fermi_level_per_eV_and_atom": 0.83, "mean_Bader_charges_e": {"Ni": -0.81, "Ta": 0.81}}}, "over_the_hops": {"on_Ni_sites": {"substitution_energy_eV": {"count": 2, "mean": {"r²SCAN": 0.98, "PBEsol": 0.95, "RPBE": 1.06}, "r²SCAN's_range": [0.89, 1.07], "r²SCAN's_standard_error": 0.09, "methods'_agreement_beyond_0.05_eV": {"on_each_member's_sign": {"agree": 2, "disagree": 0}, "on_each_pair's_order": {"agree": 1, "disagree": 0}}}, "binding_to_the_vacancy_eV": {"count": 2, "mean": {"r²SCAN": 0.44, "PBEsol": 0.45, "RPBE": 0.44}, "r²SCAN's_range": [0.42, 0.46], "r²SCAN's_standard_error": 0.02, "methods'_agreement_beyond_0.05_eV": {"on_each_member's_sign": {"agree": 2, "disagree": 0}, "on_each_pair's_order": {"agree": 0, "disagree": 0, "too_close_to_tell": 1}}}, "barrier_eV": {"count": 2, "mean": {"r²SCAN": 1.4, "PBEsol": 1.42, "RPBE": 1.25}, "r²SCAN's_range": [0.17, 2.64], "r²SCAN's_standard_error": 1.23, "methods'_agreement_beyond_0.05_eV": {"on_each_member's_sign": {"agree": 2, "disagree": 0}, "on_each_pair's_order": {"agree": 1, "disagree": 0}}}, "activation_over_the_host's_own_atom_eV": {"count": 2, "mean": {"r²SCAN": -0.56, "PBEsol": -0.53, "RPBE": -0.54}, "r²SCAN's_range": [-1.21, 0.1], "r²SCAN's_standard_error": 0.66, "methods'_agreement_beyond_0.05_eV": {"on_each_member's_sign": {"agree": 2, "disagree": 0}, "on_each_pair's_order": {"agree": 1, "disagree": 0}}}}, "on_Ta_sites": {"substitution_energy_eV": {"count": 2, "mean": {"r²SCAN": 0.15, "PBEsol": 0.02, "RPBE": 0.24}, "r²SCAN's_range": [0.12, 0.17], "r²SCAN's_standard_error": 0.03, "methods'_agreement_beyond_0.05_eV": {"on_each_member's_sign": {"agree": 1, "disagree": 0, "too_close_to_tell": 1}, "on_each_pair's_order": {"agree": 1, "disagree": 0}}}, "binding_to_the_vacancy_eV": {"count": 2, "mean": {"r²SCAN": 0.62, "PBEsol": 0.62, "RPBE": 0.62}, "r²SCAN's_range": [0.45, 0.8], "r²SCAN's_standard_error": 0.17, "methods'_agreement_beyond_0.05_eV": {"on_each_member's_sign": {"agree": 2, "disagree": 0}, "on_each_pair's_order": {"agree": 1, "disagree": 0}}}, "barrier_eV": {"count": 2, "mean": {"r²SCAN": 0.47, "PBEsol": 0.38, "RPBE": 0.37}, "r²SCAN's_range": [0.45, 0.48], "r²SCAN's_standard_error": 0.01, "methods'_agreement_beyond_0.05_eV": {"on_each_member's_sign": {"agree": 2, "disagree": 0}, "on_each_pair's_order": {"agree": 0, "disagree": 0, "too_close_to_tell": 1}}}, "activation_over_the_host's_own_atom_eV": {"count": 2, "mean": {"r²SCAN": -0.36, "PBEsol": -0.38, "RPBE": -0.46}, "r²SCAN's_range": [-0.56, -0.15], "r²SCAN's_standard_error": 0.21, "methods'_agreement_beyond_0.05_eV": {"on_each_member's_sign": {"agree": 2, "disagree": 0}, "on_each_pair's_order": {"agree": 1, "disagree": 0}}}}}, "hops": [{"hop": 1, "cell": 1, "between_sites_of": "Ni", "doubts": ["Some of these results are doubtful; see the notes after them."], "barrier_eV": {"r²SCAN": 0.17, "PBEsol": 0.14, "RPBE": 0.14}, "end_over_start_eV": {"r²SCAN": 0.18, "PBEsol": 0.16, "RPBE": 0.14}, "substitution_energy_eV": {"r²SCAN": 1.07, "PBEsol": 1.06, "RPBE": 1.17}, "binding_to_the_vacancy_eV": {"r²SCAN": 0.46, "PBEsol": 0.51, "RPBE": 0.48}, "activation_over_the_host's_own_atom_eV": {"r²SCAN": -1.21, "PBEsol": -1.23, "RPBE": -1.17}, "barrier_of_the_host's_own_atom_eV": {"r²SCAN": 0.93, "PBEsol": 0.86, "RPBE": 0.83}, "vacancy's_formation_energy_with_no_guest_eV": {"r²SCAN": 1.58, "PBEsol": 1.68, "RPBE": 1.55}, "log10_of_the_hop's_rate_per_s": {"100 °C": {"r²SCAN": 10.6, "PBEsol": 11.0, "RPBE": 11.0, "spread": 0.4}, "400 °C": {"r²SCAN": 11.9, "PBEsol": 12.1, "RPBE": 12.1, "spread": 0.2}}, "in_r²SCAN": {"with_no_vacancy": {"distance_from_the_site_Å": 0.1, "neighbours": {"Ni": {"count": 2, "shortest_Å": 2.39, "mean_Å": 2.46}, "Ta": {"count": 9, "shortest_Å": 2.72, "mean_Å": 2.92}}, "charge_e": -0.86, "volume_Å³": 20.5, "moment_μB": 0.0}, "at_the_start": {"neighbours": {"Ni": {"count": 1, "shortest_Å": 2.75, "mean_Å": 2.75}, "Ta": {"count": 8, "shortest_Å": 2.72, "mean_Å": 2.83}}, "charge_e": -0.96, "volume_Å³": 22.9, "moment_μB": 0.0, "atoms_near": "Ta -0.03 -2.60 0.81; Ta 0.20 0.77 -2.62; Ta -2.20 -0.43 1.57; Ni -0.38 1.42 2.33; Ta 2.57 0.84 -0.80; Ta -1.97 2.01 0.03; Ta 1.04 2.69 0.34; Ta 1.49 -1.77 -1.86; Ta 2.00 0.19 2.19; Ni 3.10 -1.59 0.42"}, "at_the_top": {"neighbours": {"Ni": {"count": 1, "shortest_Å": 2.98, "mean_Å": 2.98}, "Ta": {"count": 8, "shortest_Å": 2.64, "mean_Å": 2.84}}, "charge_e": -0.93, "volume_Å³": 23.0, "moment_μB": 0.0, "atoms_near": "Ta 1.05 1.59 -1.83; Ta 0.91 -1.88 1.70; Ta -1.31 0.28 2.38; Ta 2.35 -1.10 -1.20; Ta -2.62 0.21 -1.24; Ta -1.09 2.62 0.75; Ta -1.92 -2.21 0.28; Ni 0.68 -2.83 -0.65; Ta -0.76 -1.71 -2.43; Ni -1.20 2.69 -1.92; Ta 3.25 1.41 0.03"}, "moving_most_across_the_top": "Ta, 2.6 Å from the guest", "at_the_end": {"neighbours": {"Ni": {"count": 1, "shortest_Å": 2.94, "mean_Å": 2.94}, "Ta": {"count": 8, "shortest_Å": 2.63, "mean_Å": 2.83}}, "charge_e": -0.93, "volume_Å³": 22.8, "moment_μB": 0.0}, "jump_Å": 1.34, "neighbours_left_behind": 4, "other_atoms_that_moved_over_1_Å": [], "band": [[0.0, 0.0], [0.2, 0.05], [0.6, 0.17], [0.9, 0.23], [1.1, 0.22], [1.3, 0.24], [1.3, 0.24]], "moved_with_spin": false, "rise_in_the_cell's_pressure_from_start_to_top_GPa": -0.02, "estimated_change_at_a_relaxed_volume_eV": {"barrier": 0.0}}, "notes_on_the_results": {"doubts": ["The end lies under 0.05 eV below the top, on the band or in the single points, so the guest may fall straight back."]}}, {"hop": 2, "cell": 1, "between_sites_of": "Ni", "barrier_eV": {"r²SCAN": 2.64, "PBEsol": 2.7, "RPBE": 2.36}, "end_over_start_eV": {"r²SCAN": 2.38, "PBEsol": 2.54, "RPBE": 2.2}, "substitution_energy_eV": {"r²SCAN": 0.89, "PBEsol": 0.83, "RPBE": 0.96}, "binding_to_the_vacancy_eV": {"r²SCAN": 0.42, "PBEsol": 0.4, "RPBE": 0.4}, "activation_over_the_host's_own_atom_eV": {"r²SCAN": 0.1, "PBEsol": 0.17, "RPBE": 0.08}, "barrier_of_the_host's_own_atom_eV": {"r²SCAN": 2.12, "PBEsol": 2.13, "RPBE": 1.87}, "vacancy's_formation_energy_with_no_guest_eV": {"r²SCAN": 0.81, "PBEsol": 0.81, "RPBE": 0.8}, "log10_of_the_hop's_rate_per_s": {"100 °C": {"r²SCAN": -22.7, "PBEsol": -23.5, "RPBE": -19.0, "spread": 4.5}, "400 °C": {"r²SCAN": -6.6, "PBEsol": -7.0, "RPBE": -4.5, "spread": 2.5}}, "in_r²SCAN": {"with_no_vacancy": {"distance_from_the_site_Å": 0.5, "neighbours": {"Ni": {"count": 6, "shortest_Å": 2.43, "mean_Å": 2.59}, "Ta": {"count": 7, "shortest_Å": 2.8, "mean_Å": 3.05}}, "charge_e": -0.3, "volume_Å³": 18.8, "moment_μB": 0.0}, "at_the_start": {"neighbours": {"Ni": {"count": 5, "shortest_Å": 2.47, "mean_Å": 2.59}, "Ta": {"count": 7, "shortest_Å": 2.77, "mean_Å": 2.99}}, "charge_e": -0.52, "volume_Å³": 20.2, "moment_μB": 0.0, "atoms_near": "Ni 1.14 -1.68 -1.41; Ni -1.54 1.80 -0.80; Ni -2.36 0.03 0.83; Ni 2.59 0.33 -0.55; Ta -0.66 1.51 2.23; Ni -1.44 0.00 -2.40; Ta 1.69 -1.85 1.30; Ta 1.09 1.03 -2.43; Ta -1.31 -2.57 -0.92; Ta -1.14 -1.99 2.07; Ta 2.15 1.45 1.79; Ta 0.80 3.12 -0.08"}, "at_the_top": {"neighbours": {"Ni": {"count": 1, "shortest_Å": 2.45, "mean_Å": 2.45}, "Ta": {"count": 7, "shortest_Å": 2.6, "mean_Å": 2.91}}, "charge_e": -0.66, "volume_Å³": 21.9, "moment_μB": 0.0, "atoms_near": "Ni -2.19 -0.14 -1.08; Ta -1.04 2.38 -0.03; Ta 1.75 -1.92 -0.22; Ta -1.26 -2.31 0.67; Ta 2.17 1.65 0.24; Ta -0.31 -0.48 3.02; Ni 0.98 -1.24 -2.80; Ta -2.79 -0.31 1.61; Ta 2.50 -0.36 2.28; Ni 0.89 -2.58 2.06; Ni 2.60 0.58 -2.19; Ni -1.61 1.90 -2.45; Ta 0.66 2.17 2.79"}, "moving_most_across_the_top": "the guest", "at_the_end": {"neighbours": {"Ni": {"count": 1, "shortest_Å": 2.63, "mean_Å": 2.63}, "Ta": {"count": 8, "shortest_Å": 2.62, "mean_Å": 2.81}}, "charge_e": -0.94, "volume_Å³": 21.8, "moment_μB": 0.0}, "jump_Å": 2.21, "neighbours_left_behind": 7, "other_atoms_that_moved_over_1_Å": ["Ta 1.1"], "band": [[0.0, 0.0], [0.1, 0.09], [0.2, 0.33], [0.4, 0.76], [0.7, 1.5], [1.0, 2.17], [1.6, 2.61], [1.9, 2.47], [2.2, 2.35]], "moved_with_spin": false, "rise_in_the_cell's_pressure_from_start_to_top_GPa": 1.38, "estimated_change_at_a_relaxed_volume_eV": {"barrier": -0.04}}}, {"hop": 3, "cell": 2, "between_sites_of": "Ta", "barrier_eV": {"r²SCAN": 0.48, "PBEsol": 0.43, "RPBE": 0.4}, "end_over_start_eV": {"r²SCAN": 0.2, "PBEsol": 0.23, "RPBE": 0.22}, "substitution_energy_eV": {"r²SCAN": 0.17, "PBEsol": 0.06, "RPBE": 0.28}, "binding_to_the_vacancy_eV": {"r²SCAN": 0.8, "PBEsol": 0.82, "RPBE": 0.78}, "activation_over_the_host's_own_atom_eV": {"r²SCAN": -0.56, "PBEsol": -0.56, "RPBE": -0.64}, "barrier_of_the_host's_own_atom_eV": {"r²SCAN": 0.25, "PBEsol": 0.17, "RPBE": 0.26}, "vacancy's_formation_energy_with_no_guest_eV": {"r²SCAN": 1.51, "PBEsol": 1.63, "RPBE": 1.46}, "log10_of_the_hop's_rate_per_s": {"100 °C": {"r²SCAN": 6.4, "PBEsol": 7.1, "RPBE": 7.5, "spread": 1.1}, "400 °C": {"r²SCAN": 9.5, "PBEsol": 9.9, "RPBE": 10.1, "spread": 0.6}}, "in_r²SCAN": {"with_no_vacancy": {"distance_from_the_site_Å": 0.1, "neighbours": {"Ni": {"count": 3, "shortest_Å": 2.44, "mean_Å": 2.62}, "Ta": {"count": 9, "shortest_Å": 2.7, "mean_Å": 3.01}}, "charge_e": -0.6, "volume_Å³": 20.4, "moment_μB": 0.0}, "at_the_start": {"neighbours": {"Ni": {"count": 3, "shortest_Å": 2.51, "mean_Å": 2.62}, "Ta": {"count": 8, "shortest_Å": 2.83, "mean_Å": 3.06}}, "charge_e": -0.49, "volume_Å³": 22.5, "moment_μB": 0.0, "atoms_near": "Ni -1.30 -2.13 0.28; Ni -2.03 1.34 -0.85; Ni 2.04 1.87 -0.06; Ta -0.24 2.82 0.16; Ta 0.96 -2.09 -1.74; Ta 2.84 -0.54 -0.04; Ta 1.10 -2.20 1.72; Ta -1.48 -0.56 2.65; Ta 1.21 0.45 2.86; Ta -1.84 -1.28 -2.20; Ni -2.50 1.57 1.51; Ta -3.41 -0.62 0.08"}, "at_the_top": {"neighbours": {"Ni": {"count": 5, "shortest_Å": 2.51, "mean_Å": 2.81}, "Ta": {"count": 4, "shortest_Å": 2.74, "mean_Å": 2.87}}, "charge_e": -0.25, "volume_Å³": 21.9, "moment_μB": 0.0, "atoms_near": "Ni -2.25 1.11 0.08; Ni 1.84 1.58 0.85; Ta 0.81 -2.46 -0.90; Ta -0.44 2.56 1.14; Ni -1.39 -2.26 1.12; Ta 2.68 -0.82 0.89; Ta -2.09 -1.61 -1.34; Ni 1.86 -0.33 -2.36; Ni -1.82 0.57 -2.41; Ni -1.16 2.68 -1.35; Ni -0.17 -1.09 -3.21; Ni 3.27 0.87 -1.09"}, "moving_most_across_the_top": "the guest", "at_the_end": {"neighbours": {"Ni": {"count": 6, "shortest_Å": 2.56, "mean_Å": 2.72}, "Ta": {"count": 6, "shortest_Å": 2.8, "mean_Å": 2.98}}, "charge_e": -0.25, "volume_Å³": 20.7, "moment_μB": 0.0}, "jump_Å": 1.66, "neighbours_left_behind": 5, "other_atoms_that_moved_over_1_Å": [], "band": [[0.0, 0.0], [0.2, 0.09], [0.6, 0.33], [0.9, 0.44], [1.2, 0.36], [1.5, 0.24], [1.7, 0.2]], "moved_with_spin": false, "rise_in_the_cell's_pressure_from_start_to_top_GPa": -0.01, "estimated_change_at_a_relaxed_volume_eV": {"barrier": 0.0}}}, {"hop": 4, "cell": 3, "between_sites_of": "Ta", "barrier_eV": {"r²SCAN": 0.45, "PBEsol": 0.34, "RPBE": 0.34}, "end_over_start_eV": {"r²SCAN": -0.22, "PBEsol": -0.32, "RPBE": -0.25}, "substitution_energy_eV": {"r²SCAN": 0.12, "PBEsol": -0.02, "RPBE": 0.19}, "binding_to_the_vacancy_eV": {"r²SCAN": 0.45, "PBEsol": 0.43, "RPBE": 0.46}, "activation_over_the_host's_own_atom_eV": {"r²SCAN": -0.15, "PBEsol": -0.19, "RPBE": -0.28}, "barrier_of_the_host's_own_atom_eV": {"r²SCAN": 0.15, "PBEsol": 0.1, "RPBE": 0.17}, "vacancy's_formation_energy_with_no_guest_eV": {"r²SCAN": 2.99, "PBEsol": 3.06, "RPBE": 2.75}, "log10_of_the_hop's_rate_per_s": {"100 °C": {"r²SCAN": 6.8, "PBEsol": 8.3, "RPBE": 8.3, "spread": 1.5}, "400 °C": {"r²SCAN": 9.8, "PBEsol": 10.6, "RPBE": 10.6, "spread": 0.8}}, "in_r²SCAN": {"with_no_vacancy": {"distance_from_the_site_Å": 0.1, "neighbours": {"Ni": {"count": 5, "shortest_Å": 2.46, "mean_Å": 2.68}, "Ta": {"count": 8, "shortest_Å": 2.79, "mean_Å": 3.01}}, "charge_e": -0.47, "volume_Å³": 19.6, "moment_μB": 0.0}, "at_the_start": {"neighbours": {"Ni": {"count": 5, "shortest_Å": 2.44, "mean_Å": 2.58}, "Ta": {"count": 7, "shortest_Å": 2.93, "mean_Å": 3.14}}, "charge_e": -0.19, "volume_Å³": 21.5, "moment_μB": 0.0, "atoms_near": "Ni 1.04 1.52 1.61; Ni -0.15 -2.45 -0.61; Ni -1.68 -0.75 -1.82; Ni 0.03 0.92 -2.48; Ni 0.42 2.59 -0.62; Ta 1.70 -1.97 1.33; Ta -2.96 -0.35 0.51; Ta -1.49 1.92 1.83; Ta -2.05 1.93 -1.19; Ta 0.46 -1.43 -2.92; Ta 0.32 -0.13 3.26; Ta -1.13 -2.58 1.79; Ni 2.25 -2.42 -1.27"}, "at_the_top": {"neighbours": {"Ni": {"count": 6, "shortest_Å": 2.46, "mean_Å": 2.67}, "Ta": {"count": 3, "shortest_Å": 2.84, "mean_Å": 3.08}}, "charge_e": 0.07, "volume_Å³": 21.5, "moment_μB": 0.0, "atoms_near": "Ni 0.03 1.45 1.99; Ni -0.93 0.93 -2.11; Ni -0.56 2.57 -0.19; Ni -1.13 -2.38 -0.13; Ni 1.27 -2.35 -0.83; Ta 0.73 -2.04 1.84; Ta -0.55 -1.47 -2.53; Ni -2.59 -0.70 -1.33; Ni 2.00 2.33 0.80; Ni 2.98 -1.36 0.80; Ta 2.34 0.33 2.48"}, "moving_most_across_the_top": "the guest", "at_the_end": {"neighbours": {"Ni": {"count": 8, "shortest_Å": 2.61, "mean_Å": 2.75}, "Ta": {"count": 6, "shortest_Å": 2.98, "mean_Å": 3.19}}, "charge_e": -0.06, "volume_Å³": 20.8, "moment_μB": 0.0}, "jump_Å": 2.17, "neighbours_left_behind": 7, "other_atoms_that_moved_over_1_Å": [], "band": [[0.0, 0.0], [0.5, 0.22], [1.1, 0.39], [1.4, 0.27], [1.8, 0.01], [2.1, -0.23], [2.2, -0.24]], "moved_with_spin": false, "rise_in_the_cell's_pressure_from_start_to_top_GPa": -0.15, "estimated_change_at_a_relaxed_volume_eV": {"barrier": 0.0}}}], "run_times": ["r²SCAN relaxations and elastic bands in our DFT code, for a hop into a vacancy, 7 runs (99 atoms): 31 to 69 s each on one H100.", "searches for lower electronic states, and single points in r²SCAN, PBEsol and RPBE, in our DFT code, 6 runs (99 to 100 atoms): 58 to 183 s each on one H200.", "a search for paths on the learned potential PET-MAD-S 1.6, 4 runs (99 atoms): 464 to 596 s each on 4 vCPUs (AMD EPYC).", "searches for lower electronic states, and single points in r²SCAN, PBEsol and RPBE, in our DFT code, 9 runs (99 to 100 atoms): 56 to 219 s each on one H100.", "r²SCAN relaxations in our DFT code, of a guest on the host's site, 4 runs (100 atoms): 266 to 433 s each on 8 vCPUs (AMD EPYC 9755).", "r²SCAN relaxations and elastic bands in our DFT code, for a hop into a vacancy (99 atoms): 27 s on one H200.", "r²SCAN relaxation of an element's crystal in our DFT code, 3 runs (1 to 2 atoms): 7 to 18 s each on 8 vCPUs (AMD EPYC).", "PBEsol relaxation of an element's crystal in our DFT code, 3 runs (1 to 2 atoms): 7 to 12 s each on 8 vCPUs (AMD EPYC).", "RPBE relaxation of an element's crystal in our DFT code, 3 runs (1 to 2 atoms): 8 to 16 s each on 8 vCPUs (AMD EPYC)."]}